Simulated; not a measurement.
{"material": "Pt(111) on Ti₅Si₃(10−10) (Mn₅Si₃ structure)", "family": "metal films on ceramics with which they would react", "design": {"metal": "Pt(111)", "substrate": "Ti5Si3(10-10)"}, "interface": "Pt(111) on Ti₅Si₃(10−10) (Mn₅Si₃ structure)", "metal_structure": "fcc", "model": "A clean film on a clean face, at 0 K. It is strained to a common cell with at least six of its atoms to a layer, and never to a smaller one or a multiple of that, even where the two lattices match, so it usually meets the face at many different sites. The work of adhesion is the work to part them, or twice the metal's surface energy if that is less. The contact angle follows from it by the Young–Dupré equation.", "method": "r²SCAN+rVV10 with PAW at 450 eV, in the DFT code. The learned potential PET-MAD searched for the face's reconstruction and the film's placing, and DFT relaxed the lowest that it found, with the ceramic's lower half held and the film's outer layers rigid. There is no dipole correction. Each material's crystal and surface energy, and an insulator's band edges, were calculated once beforehand, and aren't among this design's timed runs.", "check_against_measurements": {"summary": "This method failed its check. On 45 pairs that would react, changes in the work of adhesion were 1.3 J/m² from those of liquid drops, mostly read at second hand, where 0.45 was allowed and predicting none gives 0.94. Under half of the large changes had the right sign. The drops' works were divided by 0.78, for temperature. A real drop lies on the products of its reaction, while this film lies on the unreacted crystal. The angle was not scored, and the height and any barrier are unchecked.", "properties": {}}, "work_of_adhesion_J_per_m2": 4.2, "work_to_part_J_per_m2": 5.29, "work_to_part_before_sides_relax_J_per_m2": 5.71, "work_to_part_by_PET_MAD_J_per_m2": 4.71, "given_back_as_sides_relax_J_per_m2": {"film": 0.3, "ceramic": 0.13}, "contact_angle_degrees": 0, "metal_surface_energy_J_per_m2": 2.1, "ceramic_surface_energy_mean_of_both_faces_J_per_m2": 2.5, "first_layer_above_highest_ceramic_atom_angstrom": 1.73, "first_layer_to_nearest_ceramic_atom": {"Pt–Si": {"least_angstrom": 2.27, "mean_angstrom": 2.51, "film_atoms": 11, "film_atoms_near_the_least": 8, "near_means_within_angstrom": 0.35}, "Pt–Ti": {"least_angstrom": 2.55, "mean_angstrom": 2.68, "film_atoms": 11, "film_atoms_near_the_least": 11, "near_means_within_angstrom": 0.35}}, "in_the_top_angstrom_of_a_cell_of_the_bare_face": "2 Si and 4 Ti", "area_angstrom2": 75.8, "film_principal_strains": [0.0435, -0.0103], "angle_as_laid_between_film_shortest_in_plane_bond_and_face_shortest_repeat_degrees": 13.7, "k_mesh": [4, 3, 1], "crystals": ["Ti₅Si₃ is indexed in P63/mcm, with a = 7.432 Å, c = 5.100 Å, as DFT relaxed it. It started from the Crystallography Open Database's entry 1541130, which PET-MAD relaxed first."], "structure_relaxed_by_PET_MAD": {"cell_angstrom": [[-7.432, 0.0, 0.0], [0.0, -10.201, 0.0], [0.0, 0.0, 31.07]], "elements": ["Si", "Si", "Si", "Si", "Ti", "Ti", "Ti", "Ti", "Ti", "Ti", "Ti", "Ti", "Si", "Si", "Ti", "Ti", "Ti", "Ti", "Si", "Si", "Ti", "Ti", "Ti", "Ti", "Ti", "Ti", "Ti", "Ti", "Si", "Si", "Si", "Si", "Si", "Si", "Si", "Si", "Ti", "Ti", "Ti", "Ti", "Ti", "Ti", "Ti", "Ti", "Si", "Si", "Ti", "Ti", "Ti", "Ti", "Si", "Si", "Ti", "Ti", "Ti", "Ti", "Ti", "Ti", "Ti", "Ti", "Si", "Si", "Si", "Si", "Pt", "Pt", "Pt", "Pt", "Pt", "Pt", "Pt", "Pt", "Pt", "Pt", "Pt", "Pt", "Pt", "Pt", "Pt", "Pt", "Pt", "Pt", "Pt", "Pt", "Pt", "Pt", "Pt", "Pt", "Pt", "Pt", "Pt", "Pt", "Pt", "Pt", "Pt", "Pt", "Pt", "Pt", "Pt", "Pt", "Pt", "Pt", "Pt", "Pt", "Pt", "Pt", "Pt", "Pt"], "positions_angstrom": [[-5.969, -3.827, 5.5], [-5.969, -8.927, 5.5], [-1.464, -1.276, 5.5], [-1.464, -6.376, 5.5], [-3.716, -5.102, 5.896], [-3.716, -0.001, 5.896], [-3.718, -2.551, 5.88], [-3.718, -7.652, 5.88], [-6.492, -1.279, 6.388], [-6.492, -6.379, 6.388], [-0.942, -3.824, 6.388], [-0.942, -8.924, 6.388], [-4.537, -1.28, 8.013], [-4.537, -6.38, 8.013], [-5.578, -3.828, 8.05], [-5.578, -8.928, 8.05], [-1.857, -1.273, 8.05], [-1.857, -6.374, 8.05], [-2.897, -3.822, 8.013], [-2.897, -8.922, 8.013], [-0.925, -3.824, 9.636], [-0.925, -8.924, 9.636], [-6.508, -1.275, 9.636], [-6.508, -6.376, 9.636], [-3.716, -5.1, 10.157], [-3.716, -0.0, 10.157], [-3.716, -2.55, 10.16], [-3.716, -7.65, 10.16], [-1.457, -1.275, 10.553], [-1.457, -6.375, 10.553], [-5.974, -3.825, 10.553], [-5.974, -8.926, 10.553], [-2.266, -3.817, 11.936], [-2.256, -8.925, 11.944], [-5.171, -1.273, 11.944], [-5.174, -6.374, 11.937], [-0.005, -5.1, 12.312], [0.006, 0.005, 12.339], [-0.006, -2.543, 12.331], [0.01, -7.655, 12.34], [-2.789, -1.27, 12.857], [-2.791, -6.375, 12.832], [-4.651, -3.833, 12.86], [-4.63, -8.917, 12.862], [-0.813, -1.252, 14.472], [-0.827, -6.364, 14.442], [-1.933, -3.804, 14.48], [-1.888, -8.922, 14.502], [-5.52, -1.287, 14.495], [-5.563, -6.38, 14.478], [-6.656, -3.844, 14.446], [-6.583, -8.932, 14.502], [-4.748, -3.831, 16.119], [-4.686, -9.009, 16.299], [-2.682, -1.198, 16.237], [-2.842, -6.355, 15.995], [-0.103, -5.087, 16.6], [0.059, -0.002, 16.611], [-0.06, -2.591, 16.563], [0.014, -7.601, 16.596], [-5.145, -1.43, 16.938], [-5.233, -6.364, 16.93], [-2.385, -3.835, 16.91], [-2.192, -8.754, 16.97], [-7.788, -8.861, 18.832], [-12.178, -7.888, 18.701], [-9.395, -6.814, 18.447], [-8.345, -11.597, 18.673], [-5.723, -10.486, 18.812], [-10.504, -9.975, 18.679], [-8.654, -14.332, 18.878], [-6.087, -13.508, 18.561], [-10.978, -12.626, 18.516], [-6.758, -16.308, 18.853], [-11.42, -15.313, 18.488], [-9.25, -8.532, 21.057], [-6.462, -7.638, 21.085], [-11.155, -6.626, 20.99], [-9.896, -11.355, 21.027], [-7.193, -10.39, 21.096], [-11.875, -9.446, 21.072], [-10.507, -14.097, 20.985], [-7.765, -13.121, 21.085], [-12.541, -12.251, 20.975], [-8.474, -15.969, 21.06], [-5.736, -14.998, 21.038], [-10.754, -8.224, 23.303], [-8.052, -7.297, 23.303], [-5.349, -6.369, 23.303], [-11.43, -11.006, 23.303], [-8.727, -10.079, 23.303], [-6.025, -9.151, 23.303], [-12.105, -13.788, 23.303], [-9.403, -12.861, 23.303], [-6.7, -11.933, 23.303], [-10.078, -15.643, 23.303], [-7.376, -14.715, 23.303], [-7.601, -8.842, 25.57], [-12.33, -7.915, 25.57], [-9.628, -6.988, 25.57], [-8.277, -11.624, 25.57], [-5.574, -10.697, 25.57], [-10.304, -9.77, 25.57], [-8.952, -14.406, 25.57], [-6.25, -13.479, 25.57], [-10.979, -12.552, 25.57], [-6.926, -16.261, 25.57], [-11.655, -15.334, 25.57]]}, "structure_relaxed_by_DFT": {"cell_angstrom": [[-7.432, 0.0, 0.0], [0.0, -10.201, 0.0], [0.0, 0.0, 31.07]], "elements": ["Si", "Si", "Si", "Si", "Ti", "Ti", "Ti", "Ti", "Ti", "Ti", "Ti", "Ti", "Si", "Si", "Ti", "Ti", "Ti", "Ti", "Si", "Si", "Ti", "Ti", "Ti", "Ti", "Ti", "Ti", "Ti", "Ti", "Si", "Si", "Si", "Si", "Si", "Si", "Si", "Si", "Ti", "Ti", "Ti", "Ti", "Ti", "Ti", "Ti", "Ti", "Si", "Si", "Ti", "Ti", "Ti", "Ti", "Si", "Si", "Ti", "Ti", "Ti", "Ti", "Ti", "Ti", "Ti", "Ti", "Si", "Si", "Si", "Si", "Pt", "Pt", "Pt", "Pt", "Pt", "Pt", "Pt", "Pt", "Pt", "Pt", "Pt", "Pt", "Pt", "Pt", "Pt", "Pt", "Pt", "Pt", "Pt", "Pt", "Pt", "Pt", "Pt", "Pt", "Pt", "Pt", "Pt", "Pt", "Pt", "Pt", "Pt", "Pt", "Pt", "Pt", "Pt", "Pt", "Pt", "Pt", "Pt", "Pt", "Pt", "Pt", "Pt", "Pt"], "positions_angstrom": [[-5.969, -3.827, 5.5], [-5.969, -8.927, 5.5], [-1.464, -1.276, 5.5], [-1.464, -6.376, 5.5], [-3.716, -5.102, 5.896], [-3.716, -0.001, 5.896], [-3.718, -2.551, 5.88], [-3.718, -7.652, 5.88], [-6.492, -1.279, 6.388], [-6.492, -6.379, 6.388], [-0.942, -3.824, 6.388], [-0.942, -8.924, 6.388], [-4.537, -1.28, 8.013], [-4.537, -6.38, 8.013], [-5.578, -3.828, 8.05], [-5.578, -8.928, 8.05], [-1.857, -1.273, 8.05], [-1.857, -6.374, 8.05], [-2.897, -3.822, 8.013], [-2.897, -8.922, 8.013], [-0.925, -3.824, 9.636], [-0.925, -8.924, 9.636], [-6.508, -1.275, 9.636], [-6.508, -6.376, 9.636], [-3.716, -5.1, 10.157], [-3.716, -0.0, 10.157], [-3.716, -2.55, 10.16], [-3.716, -7.65, 10.16], [-1.457, -1.275, 10.553], [-1.457, -6.375, 10.553], [-5.974, -3.825, 10.553], [-5.974, -8.926, 10.553], [-2.264, -3.817, 11.939], [-2.252, -8.925, 11.943], [-5.166, -1.276, 11.938], [-5.168, -6.374, 11.941], [-0.003, -5.1, 12.314], [0.013, 0.005, 12.333], [-0.003, -2.542, 12.329], [0.013, -7.653, 12.335], [-2.785, -1.265, 12.855], [-2.782, -6.373, 12.834], [-4.646, -3.834, 12.858], [-4.628, -8.916, 12.852], [-0.805, -1.246, 14.459], [-0.807, -6.365, 14.445], [-1.927, -3.804, 14.474], [-1.87, -8.917, 14.486], [-5.508, -1.289, 14.462], [-5.545, -6.371, 14.477], [-6.649, -3.84, 14.44], [-6.574, -8.926, 14.487], [-4.766, -3.835, 16.118], [-4.678, -9.002, 16.274], [-2.643, -1.182, 16.244], [-2.803, -6.355, 15.994], [-0.093, -5.078, 16.59], [0.07, -0.0, 16.599], [-0.05, -2.574, 16.551], [0.049, -7.605, 16.595], [-5.12, -1.425, 16.879], [-5.207, -6.348, 16.925], [-2.397, -3.804, 16.892], [-2.172, -8.752, 16.943], [-7.724, -8.86, 18.84], [-12.32, -7.927, 18.672], [-9.388, -6.85, 18.444], [-8.353, -11.592, 18.641], [-5.703, -10.567, 18.795], [-10.478, -9.902, 18.7], [-8.678, -14.325, 18.851], [-6.092, -13.512, 18.566], [-10.986, -12.585, 18.515], [-6.763, -16.244, 18.844], [-11.384, -15.317, 18.486], [-9.259, -8.524, 21.006], [-6.474, -7.623, 21.049], [-11.173, -6.63, 20.918], [-9.891, -11.34, 20.992], [-7.193, -10.391, 21.053], [-11.889, -9.432, 21.026], [-10.513, -14.094, 20.951], [-7.765, -13.112, 21.038], [-12.536, -12.244, 20.952], [-8.494, -15.969, 21.012], [-5.739, -14.986, 21.006], [-10.774, -8.235, 23.234], [-8.072, -7.308, 23.234], [-5.37, -6.38, 23.234], [-11.45, -11.017, 23.234], [-8.748, -10.09, 23.234], [-6.045, -9.162, 23.234], [-12.126, -13.799, 23.234], [-9.423, -12.872, 23.234], [-6.721, -11.944, 23.234], [-10.099, -15.654, 23.234], [-7.396, -14.726, 23.234], [-7.622, -8.853, 25.5], [-12.351, -7.926, 25.5], [-9.648, -6.998, 25.5], [-8.297, -11.635, 25.5], [-5.595, -10.708, 25.5], [-10.324, -9.78, 25.5], [-8.973, -14.417, 25.5], [-6.27, -13.49, 25.5], [-11.0, -12.562, 25.5], [-6.946, -16.272, 25.5], [-11.675, -15.344, 25.5]]}, "work_of_adhesion_is_capped": "The calculated work to part is larger than the metal's own work of cohesion, so the work of adhesion is the latter. The work to part is the interface's, and a margin of under about 0.1 J/m² doesn't settle which would break first.", "notes_on_the_results": {"warnings": ["By PET-MAD's energies of known phases, these two would react, by 0.64 eV an atom. This is their contact before any new phase has grown."]}, "run_times": ["search of a film's placings with PET-MAD (108 atoms): 116 s on 16 vCPUs (AMD EPYC).", "r²SCAN+rVV10 relaxation of a slab, 5 runs (44 to 108 atoms): 59 to 868 s each on 16 vCPUs (AMD EPYC, Intel Xeon)."]}